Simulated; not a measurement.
{"formula": "C17H17N3OS", "space_group": "P-1", "property": "spin–orbit splittings at the band edges", "method": {"name": "r²SCAN with spin–orbit coupling", "program": "dft", "known_error": "In our tests on 11 semiconductors with no atom heavier than tellurium, r²SCAN's split-off energies were typically 5% under the measured ones (in Carrier and Wei, arXiv:cond-mat/0403409), while its gaps are usually too narrow, and its spin splittings have had only one test against measurement (Sakano et al., arXiv:1205.3005)."}, "notes": ["The bands, and so the gap, were made self-consistent with spin–orbit coupling, with no atom moved.", "The crystal has an inversion, which with time reversal keeps every level twofold, so no band's spins are split.", "Coordinates of k are in the reciprocal axes of the conventional cell.", "The remaining notes are on the crystal's structure and ground state.", "In a crystal of molecules, the gap in r²SCAN+rVV10 was typically 35 to 45% narrower than by G₀W₀ in our tests."], "structure": {"cell": {"a": 6.882, "b": 8.428, "c": 13.397, "alpha": 104.53, "beta": 95.65, "gamma": 102.15}, "sites": [["C", "2i", -0.0039, 0.3684, 0.0879], ["C", "2i", 0.0293, 0.8011, 0.9152], ["C", "2i", 0.0982, 0.1536, 0.154], ["C", "2i", 0.1451, 0.4924, 0.1603], ["C", "2i", 0.1736, 0.3355, 0.4821], ["C", "2i", 0.1937, 0.1215, 0.713], ["C", "2i", 0.2229, 0.2125, 0.8194], ["C", "2i", 0.2468, 0.2759, 0.2276], ["C", "2i", 0.268, 0.4455, 0.2312], ["C", "2i", 0.2933, 0.5386, 0.7071], ["C", "2i", 0.3379, 0.6932, 0.3851], ["C", "2i", 0.3365, 0.0309, 0.6896], ["C", "2i", 0.3499, 0.9276, 0.5891], ["C", "2i", 0.3682, 0.3508, 0.5457], ["C", "2i", 0.3863, 0.192, 0.8779], ["C", "2i", 0.4632, 0.2716, 0.9912], ["C", "2i", 0.4865, 0.7394, 0.4776], ["H", "2i", 0.1004, 0.5953, 0.9668], ["H", "2i", 0.0711, 0.1217, 0.6557], ["H", "2i", 0.0797, 0.0222, 0.1524], ["H", "2i", 0.0494, 0.3083, 0.5251], ["H", "2i", 0.1462, 0.8977, 0.9715], ["H", "2i", 0.1263, 0.2907, 0.853], ["H", "2i", 0.1675, 0.6249, 0.1642], ["H", "2i", 0.151, 0.2335, 0.4106], ["H", "2i", 0.1685, 0.4527, 0.4618], ["H", "2i", 0.298, 0.6632, 0.6959], ["H", "2i", 0.1393, 0.4607, 0.6872], ["H", "2i", 0.2373, 0.925, 0.5249], ["H", "2i", 0.3422, 0.2402, 0.2832], ["H", "2i", 0.3444, 0.3144, 0.0303], ["H", "2i", 0.3481, 0.5531, 0.7886], ["H", "2i", 0.4111, 0.6178, -0.0035], ["H", "2i", 0.5158, 0.185, 0.0297], ["O", "2i", 0.177, 0.7321, 0.3681], ["N", "2i", 0.4053, 0.5751, 0.3099], ["N", "2i", 0.4223, 0.4554, 0.6434], ["N", "2i", 0.4859, 0.8426, 0.5749], ["S", "2i", 0.4941, 0.9413, 0.1989]], "relaxed_in": "r²SCAN+rVV10", "starting_structure": "a measured one from the Crystallography Open Database"}, "values": {"r²SCAN_gap_without_the_coupling_eV": 2.28, "r²SCAN_gap_with_the_coupling_eV": 2.28, "valence_top_at": "zone-boundary point k = (0.5, 0, −0.5)", "conduction_bottom_at": "near k = (0.44, −0.38, 0.02)", "valence_spin_splitting_meV": 0, "valence_spin_splitting_coefficient_α_eV_Å": 0, "conduction_spin_splitting_meV": 0, "conduction_spin_splitting_coefficient_α_eV_Å": 0}, "ground_state": {"method": "r²SCAN+rVV10", "program": "dft", "energy_above_hull_meV_per_atom": 219, "magnetic_order": "none"}, "notes_on_the_results": {"notes": ["Without the coupling, neither edge is a threefold level that lies clear of the other bands, so no split-off energy is given.", "The remaining notes are on the crystal's structure and ground state.", "Its volume ends 9% smaller than in the measured structure from which it began. The calculation leaves out thermal and zero-point expansion."]}, "run_times": {"this_property": ["r²SCAN single point, 2 runs (78 atoms): 11 s (18 k-points) and 41 s (64 k-points) on 16 vCPUs (Intel Xeon).", "r²SCAN single point with band energies, 2 runs (78 atoms, 18 k-points): 22 s (bands at 53 k-points) and 54 s (bands at 94 k-points) on 16 vCPUs (Intel Xeon).", "r²SCAN+SOC single point with band energies (78 atoms, 18 k-points, with a search for the band edges over many further k-points): 64 s on 16 vCPUs (Intel Xeon).", "Together these used 51 vCPU-minutes."]}}